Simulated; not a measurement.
{"formula": "Hg2(HF2)F3", "space_group": "Cmcm", "property": "effective masses", "method": {"name": "r²SCAN without spin–orbit coupling or phonons, as the bare bands' conductivity masses, averaged over each edge's carriers at 300 K", "program": "The DFT code and BoltzTraP2 26.3.1"}, "notes": ["A carrier's mass is the harmonic mean over directions.", "The distance to the next band is the least at one k-point, among the states within 0.1 eV of the edge.", "Spin–orbit coupling on its heavy atoms can change the masses markedly.", "Values are capped at 50 mₑ. A heavier mass is only rough, and the interpolation's noise can make it far too light.", "Coordinates of k are in the reciprocal axes of the conventional cell.", "The remaining notes are on the crystal's structure and ground state.", "The gap of a halide in r²SCAN is typically 25 to 35% too narrow, by our tests.", "With spin–orbit coupling a gap in r²SCAN is usually too narrow, so it needn't be nearer the real one than the gap without."], "caution": "Some of these results are doubtful; see the notes after them.", "structure": {"cell": {"a": 4.367, "b": 13.132, "c": 9.999}, "sites": [["Hg", "8f", 0, 0.1444, 0.0408], ["H", "4c", 0, 0.9668, 0.25], ["F", "4c", 0, 0.1909, 0.25], ["F", "8f", 0, 0.0293, 0.6363], ["F", "8f", 0, 0.3256, 0.5026]], "relaxed_in": "r²SCAN", "starting_structure": "a calculated one from the Alexandria database"}, "values": {"electron_mass_mₑ": 0.47, "electron_masses_by_direction_mₑ": {"along a": 0.43, "along c": 0.43, "along b": 0.57}, "electron_density_of_states_mass_mₑ": 0.47, "effective_density_of_conduction_states_at_300_K_per_cm3": 8e+18, "conduction_bottom_at": "Γ", "distance_to_the_next_conduction_band_eV": 1.38, "hole_mass_mₑ": 2.7, "hole_masses_by_direction_mₑ": {"along c": 1.5, "along a": 2.3, "along b": "over 50"}, "hole_density_of_states_mass_mₑ": 5.2, "effective_density_of_valence_states_at_300_K_per_cm3": 3e+20, "valence_top_at": "zone-boundary point k = (0.5, 0.5, 0)", "distance_to_the_next_valence_band_eV": 0.07}, "ground_state": {"method": "r²SCAN", "program": "dft", "energy_above_hull_meV_per_atom": 101, "magnetic_order": "none"}, "notes_on_the_results": {"notes": ["Holes, whose edge lies at the zone-boundary point k = (0.5, 0.5, 0): 1.50 mₑ along c, 2.27 along a and 660 along b, with a harmonic mean of 2.71. Their density-of-states mass, with all bands and valleys, is 5.22 mₑ. At the edge's own wavevector, the next band lies 0.14 eV lower. Among the states within 0.1 eV of the edge, that vertical distance falls to about 0.07 eV.", "The gap of these bands, 1.57 eV, is well under HSE06's with spin–orbit coupling, 2.72, so their edges may be other states than the real ones, or have other shapes."], "on_the_method": {"known_error": "These bands' gap is far from HSE06's, which our tests don't cover, and a light band's mass can then be off by a factor of two or more."}}, "run_times": {"this_property": ["r²SCAN single point with band energies, 5 runs (16 atoms, 48 k-points): from 12 s (bands at 52 k-points) to 34 s (bands at 320 k-points) on 16 vCPUs (Intel Xeon), summing to 1.9 min.", "r²SCAN single point with band energies (16 atoms, 48 k-points, bands at 1 k-point): 7 s on 4 vCPUs (Intel Xeon).", "BoltzTraP2, band interpolation and Boltzmann transport (16 atoms, 3 bands, 412 irreducible k-points): 3 s on 4 vCPUs (AMD EPYC).", "Together these used 30 vCPU-minutes."]}}